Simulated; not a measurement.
{"formula": "Fe2OCl2", "space_group": "Fddd", "property": "Bader charges", "method": {"name": "r²SCAN+U (U = 2.5 eV on Fe), with Bader's analysis of the density", "program": "our DFT code", "known_error": "In our tests on over 100 crystals, our DFT code's and VASP's mean charges of an element differed by 0.01 e in the median, and by about 0.3 e at most, in perchlorates, where our DFT code's match a calculation with all the electrons."}, "notes": ["A Bader charge is not an oxidation state: in a salt it's usually smaller, and in an alloy it also counts how the atoms share the space.", "Our own script averages the atoms' charges, and gives any maximum of the density on a bond between two like atoms of a non-metal or metalloid to those atoms.", "The remaining notes are on the crystal's structure and ground state.", "In our tests on five chlorides and bromides, the gap in r²SCAN with a U was up to 1.5 eV too narrow.", "r²SCAN+U can choose the wrong magnetic order, or give one to a crystal that really has none."], "caution": "The crystal's structure or ground state is in some doubt; see the notes after the results.", "values": {"mean_charges_e": {"Fe": 1.4, "O": -1.36, "Cl": -0.72}, "mean_basin_volumes_Å3": {"Fe": 11.0, "O": 13.2, "Cl": 24.9}}, "structure": {"origin_choice": 2, "cell": {"a": 6.21, "b": 10.069, "c": 10.875}, "sites": [["Fe", "16c", 0, 0, 0], ["O", "8a", 0.125, 0.125, 0.125], ["Cl", "16f", 0.125, 0.4448, 0.125]], "relaxed_in": "r²SCAN+U (U = 2.5 eV on Fe)", "starting_structure": "a calculated one from the Alexandria database"}, "ground_state": {"method": "r²SCAN+U", "program": "our DFT code", "energy_above_hull_meV_per_atom": 15, "magnetic_order": "antiferromagnetic"}, "notes_on_the_results": {"notes": ["The remaining notes are on the crystal's structure and ground state.", "The lowest calculated mixture of competing phases rests on the fitted energy of Fe, with which that metal's compounds are usually off by 0.1 eV for each of its atoms, and seldom by over 0.3. Alloys and other metal-rich compounds of Fe are left out in r²SCAN+U, and one of them might lower the mixture."]}, "run_times": {"this_property": ["Our DFT code, r²SCAN+U single point with Bader charges (10 atoms, 240 k-points, spin-polarised): 41 s on 16 vCPUs (Intel Xeon)."]}}